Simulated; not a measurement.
{"formula": "Sc2Ni4AlGe3", "space_group": "P-4m2", "property": "Bader charges", "method": {"name": "r²SCAN, with Bader's analysis of the density", "program": "our DFT code", "known_error": "In our tests on over 100 crystals, our DFT code's and VASP's mean charges of an element differed by 0.01 e in the median, and by about 0.3 e at most, in perchlorates, where our DFT code's match a calculation with all the electrons."}, "notes": ["Sites are numbered by element in the order of the structure's list, and are given only where an element's atoms differ by 0.05 e or more.", "A Bader charge is not an oxidation state: in a salt it's usually smaller, and in an alloy it also counts how the atoms share the space.", "Our own script averages the atoms' charges, and gives any maximum of the density on a bond between two like atoms of a non-metal or metalloid to those atoms.", "Electrons between the atoms, as in an electride, count as an atom's unless the density has a maximum there."], "caution": "The crystal's structure or ground state is in some doubt; see the notes after the results.", "structure": {"cell": {"a": 3.816, "c": 10.088}, "sites": [["Sc", "2g", 0, 0.5, 0.248], ["Ni", "1a", 0, 0, 0], ["Ni", "1b", 0.5, 0.5, 0], ["Ni", "2g", 0, 0.5, 0.6402], ["Al", "1c", 0.5, 0.5, 0.5], ["Ge", "1d", 0, 0, 0.5], ["Ge", "2g", 0, 0.5, 0.8636]], "relaxed_in": "r²SCAN", "starting_structure": "a calculated one from the Alexandria database"}, "values": {"mean_charges_e": {"Sc": 1.63, "Ni": -0.85, "Al": 1.8, "Ge": -0.55}, "charges_of_unlike_sites_e": {"Ni1": -0.29, "Ni2": -0.29, "Ni3": -1.42, "Ge1": -0.66, "Ge2": -0.49}, "mean_basin_volumes_Å3": {"Sc": 11.4, "Ni": 15.9, "Al": 6.9, "Ge": 17.9}}, "ground_state": {"method": "r²SCAN", "program": "our DFT code", "energy_above_hull_meV_per_atom": 76, "magnetic_order": "antiferromagnetic", "kind_of_order_is_decided_in_this_method": false}, "notes_on_the_results": {"notes": ["The remaining notes are on the crystal's structure and ground state.", "The magnetic order is undecided, since the lowest states are too close to rank with confidence. DFT often gives a metal weak moments that the real one lacks, so this one's may not be real."]}, "run_times": {"this_property": ["Our DFT code, r²SCAN single point with Bader charges (20 atoms, 324 k-points, spin-polarised): 37 s on 16 vCPUs (AMD EPYC)."]}}